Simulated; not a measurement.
{"material": "amorphous Si₉₅Zr₅ oxynitride with 59% N", "nominal_atomic_percent": {"N": 35.81, "O": 24.89, "Si": 37.34, "Zr": 1.97}, "how_its_cells_were_made": "The learned potential PET-MAD-S 1.6 cooled 6 melts of about 100 atoms (starting temperature 3600 to 4300 K) at 79 to 94 K/ps, with its pressure corrected to DFT's, to 45% of their starting temperature, and then to 300 K in a few ps. VASP, in r²SCAN+rVV10 without spin, then relaxed each glass's atoms and volume at 0 K. Springs kept the hot anions from pairing. So fast a quench leaves more disorder than a real glass has, and the composition may really crystallise or unmix.", "cell": "Number 6 of 6. One cell's values scatter about the glass's.", "atoms_in_the_cell": {"N": 36, "O": 24, "Si": 37, "Zr": 2}, "structure": {"method": "A learned potential's quench, last relaxed in r²SCAN+rVV10 by our DFT code.", "cubic_cell_side_angstrom": 10.514, "positions_angstrom": {"N": [[8.09, 2.06, 4.77], [7.32, 7.13, 1.69], [7.59, 5.0, 8.78], [4.72, 5.52, 9.65], [4.53, 0.37, 9.4], [0.84, 4.6, 2.91], [2.98, 6.59, 6.66], [9.9, 8.55, 1.79], [6.18, 9.56, 2.42], [4.04, 9.49, 6.78], [0.91, 7.96, 10.18], [1.77, 7.2, 2.36], [9.46, 6.19, 0.11], [0.44, 7.06, 7.86], [2.15, 2.11, 2.08], [1.86, 10.31, 8.52], [3.47, 2.95, 10.19], [7.08, 4.21, 0.52], [3.32, 5.63, 3.91], [6.09, 6.28, 4.14], [10.46, 0.77, 6.4], [3.65, 1.77, 7.57], [8.51, 10.42, 3.11], [3.11, 7.8, 9.09], [7.33, 4.27, 3.16], [0.84, 0.01, 3.46], [7.04, 10.26, 8.21], [7.32, 4.59, 6.06], [9.94, 4.58, 7.44], [8.78, 8.34, 9.71], [5.57, 8.4, 10.3], [1.95, 9.75, 0.96], [1.89, 5.01, 8.92], [7.36, 10.39, 0.1], [2.91, 4.76, 1.24], [7.23, 1.81, 2.12]], "O": [[4.68, 7.32, 2.11], [4.94, 3.07, 1.97], [4.24, 8.11, 4.68], [4.76, 4.79, 5.99], [9.84, 2.31, 2.41], [0.59, 6.0, 5.26], [8.2, 2.53, 7.58], [3.53, 10.51, 3.06], [9.69, 0.34, 8.9], [8.87, 6.79, 6.25], [9.06, 6.26, 3.4], [10.11, 8.58, 4.59], [0.89, 2.37, 8.43], [9.48, 4.17, 4.73], [7.62, 8.25, 4.49], [5.65, 7.08, 6.69], [8.71, 9.37, 6.62], [0.82, 2.43, 4.44], [6.42, 10.46, 5.04], [5.71, 3.04, 8.9], [4.58, 2.02, 5.05], [2.46, 0.95, 5.53], [9.85, 3.75, 9.94], [2.53, 3.77, 5.93]], "Si": [[1.05, 8.22, 1.35], [3.15, 4.64, 10.06], [8.56, 1.69, 3.21], [10.12, 7.3, 9.37], [8.38, 9.94, 9.25], [7.1, 9.61, 3.87], [8.86, 8.24, 5.56], [8.24, 4.13, 7.46], [7.45, 6.03, 3.08], [2.19, 5.64, 2.54], [0.49, 0.82, 8.01], [6.0, 10.03, 9.52], [3.4, 3.09, 1.39], [4.4, 2.1, 9.06], [0.8, 2.89, 2.89], [8.59, 4.78, 10.23], [10.28, 5.34, 3.99], [6.17, 4.46, 9.57], [7.93, 3.73, 4.71], [4.19, 7.86, 6.37], [7.24, 0.21, 1.68], [5.94, 8.13, 1.47], [2.1, 6.61, 8.15], [3.23, 5.21, 5.58], [8.77, 7.61, 0.84], [0.88, 0.94, 5.02], [3.33, 2.35, 6.03], [10.03, 9.44, 3.22], [3.49, 0.08, 7.95], [2.0, 9.2, 9.82], [10.26, 6.06, 6.66], [2.14, 0.33, 2.29], [0.42, 3.9, 8.69], [4.54, 6.82, 3.65], [6.07, 5.72, 5.79], [4.57, 7.22, 9.64], [6.56, 3.36, 1.93]], "Zr": [[8.15, 0.82, 6.58], [4.35, 0.02, 4.82]]}}, "density": {"method": "The volume that VASP's r²SCAN+rVV10 gave after the learned potential's quench.", "known_error": "It was 4% from the measured density (root mean square) in 45 oxide glasses and dense films.", "g_per_cm3": 3.01}, "thermal_conductivity": {"method": "Calculated by the harmonic theory of Allen and Feldman, in r²SCAN+rVV10 without spin, by our plane-wave PAW DFT code. That relaxed the cell's atoms again at its volume, to 0.003 eV/Å, and found its force constants by perturbation theory, at 500 eV and Γ. They were interpolated to 4×4×4 wavevectors, with the long-ranged forces of the Born charges. A mode's diffusivity sums its couplings to the others by the heat flux, and we gave that sum's delta function a Gaussian's standard deviation of 1.7 meV, which is four spacings of the lower half of the modes. The modes have Bose–Einstein statistics, and the structure is frozen at every temperature. Anharmonicity, the long free paths of sound waves, any electrons' heat and a film's interfaces are left out.", "known_error": "It usually reads low, and it failed its check on films. For about 55 bulk oxide glasses at room temperature, it gave a median 0.8 of the measured value, and 0.65 to 1.1 for eight in ten. About a quarter of those were measured as diffusivities, which we multiplied by our own heat capacities. For 19 oxide and nitride films the median was 0.8 too, but that range was 0.5 to 1.6, and it predicted the changes between one laboratory's films no better than assuming none. In–Zn and In–Ga–Zn oxides read 0.45 to 0.75, and no oxide of Hf or Zr could be checked. Other temperatures are nearly unchecked, and the cold values can be much lower still, as Si₃N₄'s was at 100 K.", "cautions": ["Some of these results are doubtful; see the notes after them."], "at_300_k_w_per_m_k": 1.17, "along_x_y_and_z_at_300_k_w_per_m_k": [1.21, 1.19, 1.11], "by_temperature_w_per_m_k": {"100 K": 0.447, "150 K": 0.706, "200 K": 0.905, "250 K": 1.05, "300 K": 1.17, "400 K": 1.32, "500 K": 1.42, "600 K": 1.48}, "notes_on_the_results": {"cautions": ["In this cell, halving or doubling the Gaussian changes the value at 100 K by 13%."]}}, "dielectric_response": {"method": "Perturbation theory in r²SCAN+rVV10 by our DFT code, on a shifted 2×2×2 mesh, with the ions' part from the harmonic modes at Γ. One soft mode can dominate that part in a cell.", "known_error": "These weren't themselves checked against measurements. In 356 oxide cells both constants were a median 2% above those of a method in VASP, whose static constant erred by about 25% against measured oxides. That one was 1.6 to 1.8 times too high for five of nine films with much La or Zr, and only 0.4 to 0.6 of the four highest measured constants, those of Nb₂O₅, SrTa₂O₆, LaLuO₃ and a bismuth borate.", "electronic_dielectric_constant": 3.54, "static_dielectric_constant": 7.35, "mean_born_charges_e": {"N": -2.33, "O": -1.96, "Si": 3.28, "Zr": 4.83}}, "run_times": ["r²SCAN+rVV10 relaxation, perturbation theory with a field and Allen–Feldman sums in our DFT code (99 atoms): 386 s on 16 vCPUs (AMD EPYC)."]}